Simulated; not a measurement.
{"formula": "Ca2Ir3CuSn4", "space_group": "P-4m2", "property": "Mössbauer parameters", "of": {"nucleus": "119Sn"}, "method": {"name": "r²SCAN", "program": "dft", "known_error": "In our tests its isomer shifts missed 27 measured ones by 0.12 mm/s on average, and its splittings were typically a quarter off, and too large for tin(II)."}, "notes": ["The parameters are for atoms at rest. Velocities are for the γ ray of 23.87 keV. The splitting has the sign of eQVzz, for the excited level's tabulated quadrupole moment Q of −132 mb (Stone, IAEA, INDC(NDS)-0833, 2021). A site's number counts its element's sites in the structure's order.", "The isomer shift is against CaSnO₃ or SnO₂, from the density at the nucleus by a straight line that is fitted to the measured shifts of 27 sites. How well it ranks similar crystals hasn't been tested.", "Spin–orbit coupling is left out, which can move the gradients at and beside Ir and Sn. In our tests it moved some heavy elements' by next to nothing, and Bi's in Bi₂Se₃ by over half."], "values": {"sites": {"Sn1": {"isomer_shift_mm_per_s": 1.55, "quadrupole_splitting_mm_per_s": 0.56, "Vzz_1e21_V_per_m2": -6.75, "asymmetry": 0, "Vzz_axis": "along c"}, "Sn2": {"isomer_shift_mm_per_s": 1.56, "quadrupole_splitting_mm_per_s": 0.61, "Vzz_1e21_V_per_m2": -7.37, "asymmetry": 0, "Vzz_axis": "along c"}, "Sn3": {"isomer_shift_mm_per_s": 1.62, "quadrupole_splitting_mm_per_s": -0.88, "Vzz_1e21_V_per_m2": 10.4, "asymmetry": 0.3, "Vzz_axis": "at right angles to c"}}, "mean_isomer_shift_mm_per_s": 1.59}, "structure": {"cell": {"a": 4.448, "c": 10.874}, "sites": [["Ca", "2g", 0, 0.5, 0.2465], ["Ir", "1a", 0, 0, 0], ["Ir", "2g", 0, 0.5, 0.6335], ["Cu", "1b", 0.5, 0.5, 0], ["Sn", "1c", 0.5, 0.5, 0.5], ["Sn", "1d", 0, 0, 0.5], ["Sn", "2g", 0, 0.5, 0.8721]], "relaxed_in": "r²SCAN", "starting_structure": "a calculated one from the Alexandria database"}, "ground_state": {"method": "r²SCAN", "program": "dft", "energy_above_hull_meV_per_atom": 87, "magnetic_order": "none"}, "notes_on_the_results": {"notes": ["By Löwdin's projections, Sn1's valence shell holds 1.35 s and 2.71 p electrons, of which the p orbital along the axis of Vzz holds 1.02 electrons, and the two across it 0.85 each on average; Sn2's valence shell holds 1.35 s and 2.71 p electrons, of which the p orbital along the axis of Vzz holds 1.02 electrons, and the two across it 0.84 each on average; Sn3's valence shell holds 1.44 s and 3.05 p electrons, of which the p orbital along the axis of Vzz holds 1.04 electrons, and the two across it 1.00 each on average. These counts move charge from anions to cations, so they compare only between sites with like neighbours, and to about 0.03 electron. In our tests an imbalance of under 0.2 electron followed the gradient poorly. In a few test crystals an s electron was worth about +3.6 mm/s of shift, and a p electron −0.4."]}, "run_times": {"this_property": ["r²SCAN single point with electric field gradients (10 atoms, 1,960 k-points): 47 s on 16 vCPUs (Intel Xeon).", "r²SCAN single point with electric field gradients (10 atoms, 800 k-points): 81 s on 4 vCPUs (Intel Xeon).", "r²SCAN single point (10 atoms, 384 k-points): 54 s on 4 vCPUs (Intel Xeon).", "Together these used 22 vCPU-minutes."]}}